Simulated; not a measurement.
{"formula": "Ba3Y2WO9", "space_group": "Immm", "property": "effective masses", "method": {"name": "r²SCAN without spin–orbit coupling or phonons, as the bare bands' conductivity masses, averaged over each edge's carriers at 300 K", "program": "The DFT code and BoltzTraP2 26.3.1", "known_error": "In our tests against HSE06 with spin–orbit coupling, r²SCAN's mean masses were 8% off for the electrons of 12 semiconductors and 13% off for the holes of nine, which were mostly too light."}, "notes": ["A carrier's mass is the harmonic mean over directions.", "The distance to the next band is the least at one k-point, among the states within 0.1 eV of the edge.", "Spin–orbit coupling on its heavy atoms can change the masses markedly.", "Values are capped at 50 mₑ. A heavier mass is only rough, and the interpolation's noise can make it far too light.", "Coordinates of k are in the reciprocal axes of the conventional cell.", "The remaining notes are on the crystal's structure and ground state.", "The gap in r²SCAN is typically 20 to 30% too narrow, by our tests."], "caution": "Some of these results are doubtful; see the notes after them.", "values": {"electron_mass_mₑ": 1.6, "electron_masses_by_direction_mₑ": {"along a": 0.6, "along c": 4.8, "along b": 38}, "electron_density_of_states_mass_mₑ": 3.3, "effective_density_of_conduction_states_at_300_K_per_cm3": 1.5e+20, "conduction_bottom_at": "zone-boundary point k = (0, 0, 1)", "distance_to_the_next_conduction_band_eV": 0.05, "hole_mass_mₑ": 0.82, "hole_masses_by_direction_mₑ": {"along b": 0.27, "along a": "over 50", "along c": "over 50"}, "hole_density_of_states_mass_mₑ": 5.6, "effective_density_of_valence_states_at_300_K_per_cm3": 3.3e+20, "valence_top_at": "near k = (0.36, 0, 1)", "distance_to_the_next_valence_band_eV": 0.35}, "structure": {"cell": {"a": 6.032, "b": 8.546, "c": 18.089}, "sites": [["Ba", "4g", 0, 0.2364, 0], ["Ba", "8l", 0, 0.2596, 0.3387], ["Y", "2b", 0, 0.5, 0.5], ["Y", "2c", 0.5, 0.5, 0], ["Y", "4i", 0, 0, 0.172], ["W", "4j", 0.5, 0, 0.3348], ["O", "4h", 0, 0.2464, 0.5], ["O", "8l", 0, 0.2731, 0.1695], ["O", "8m", 0.2497, 0, 0.0897], ["O", "8m", 0.2705, 0, 0.2608], ["O", "8m", 0.2749, 0, 0.4106]], "relaxed_in": "r²SCAN", "starting_structure": "a calculated one from the Materials Project"}, "ground_state": {"method": "r²SCAN", "program": "dft", "energy_above_hull_meV_per_atom": 13, "magnetic_order": "none"}, "notes_on_the_results": {"notes": ["Holes, whose edge lies at a point near k = (0.36, 0, 1): 0.27 mₑ along b, 250 along a and 320 along c, with a harmonic mean of 0.82. Their density-of-states mass, with all bands and valleys, is 5.56 mₑ. At the edge's own wavevector, the next band lies 0.67 eV lower. Among the states within 0.1 eV of the edge, that vertical distance falls to about 0.35 eV.", "With spin–orbit coupling the conduction bottom is at Γ, so the electrons' masses may differ from these.", "The remaining notes are on the crystal's structure and ground state.", "The crystal lies 13 meV per atom above another structure of this formula, one built by analogy with a form of Ba₃Lu₂MoO₉, in space group P-3m1."]}, "run_times": {"this_property": ["r²SCAN single point with band energies, 6 runs (30 atoms, 24 k-points): from 11 s (bands at 12 k-points) to 86 s (bands at 320 k-points) on 16 vCPUs (AMD EPYC), summing to 4.7 min.", "r²SCAN single point with band energies (30 atoms, 24 k-points, bands at 1 k-point): 15 s on 4 vCPUs (AMD EPYC).", "BoltzTraP2, band interpolation and Boltzmann transport (30 atoms, 6 bands, 445 irreducible k-points): 12 s on 4 vCPUs (AMD EPYC).", "Together these used 76 vCPU-minutes."]}}